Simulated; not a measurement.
{"formula": "Pd3Sn", "space_group": "Pm-3m", "property": "relaxed structure and ground state", "method": {"name": "MS2", "program": "VASP 6.6.1", "in_general": "The crystal is relaxed with density functional theory in VASP, a plane-wave PAW code, using MS2, a meta-GGA functional, with spin. DFT starts from a learned potential's guess (PET-MAD or PET-OMat) where that lies near the starting structure, and from the starting structure too where the guess goes far. A few collinear magnetic orders are tried wherever a moment survives, and the relaxation keeps the starting symmetry unless such an order lowers it. All this is at 0 K, for perfectly ordered crystals, without zero-point energy, spin–orbit coupling, a Hubbard U or long-range dispersion forces. VASP gives the energies, forces and stresses, and our own optimiser moves the atoms and the cell, with the stress corrected for the finite cutoff. In our tests, runs on one structure settled in states up to 0.17 eV per atom apart, and volumes were up to 8% too small."}, "structure": {"cell": {"a": 3.975}, "sites": [["Pd", "3c", 0, 0.5, 0.5], ["Sn", "1a", 0, 0, 0]], "relaxed_in": "MS2", "starting_structure": "a measured one from the Crystallography Open Database", "before_relaxation": {"space_group": "Pm-3m", "cell": {"a": 3.967}, "sites": [["Pd", "3c", 0, 0.5, 0.5], ["Sn", "1a", 0, 0, 0]]}}, "values": {"volume_Å3_per_atom": 15.7, "density_g_per_cm3": 11.58, "formation_energy_eV_per_atom": -0.559, "band_gap_eV": 0.0, "magnetic_order": "none"}, "measured": ["Measured at an unlisted temperature: a = 3.967 Å (Shelton et al., The Canadian Mineralogist 19, 599, 1981; COD 9004160). The relaxed volume is 0.6% larger."], "notes_on_the_results": {"notes": ["Relaxed Pd₃Sn: space group Pm-3m, 4 atoms in the primitive cell, 15.70 Å³ per atom, 11.58 g/cm³", "Neighbours: Pd has 8 Pd at 2.81 Å and 4 Sn at 2.81 Å [cuboctahedron]. Sn has 12 Pd at 2.81 Å [cuboctahedron]. The shortest Sn–Sn distance is 3.97 Å.", "Formation energy: −0.559 eV per atom, from fcc Pd (space group Fm-3m, ferromagnetic in MS2, unlike the real metal) and white Sn (space group I4_1/amd; MS2 puts this form 43 meV per atom lower than grey Sn).", "Magnetism: no moments. No lower state came from starting with parallel spins.", "Band gap (MS2): none, as the valence and conduction bands overlap, by at least 0.49 eV."]}, "run_times": {"this_calculation": ["VASP, MS2 single point, 3 runs (4 atoms, light settings): from 47 s (5×5×5 k-mesh, spin-polarised) to 2.1 min (500 k-points, spin-polarised) on 4 vCPUs (AMD EPYC), summing to 3.8 min.", "The learned potential PET-OMat, finite-difference Hessian to precondition DFT's relaxation, 2 runs (4 atoms): 7 to 10 s each on 4 vCPUs.", "VASP, MS2 relaxation (4 atoms, 500 k-points, 3 steps): 3.1 min on 4 vCPUs (Intel Xeon).", "VASP, MS2 relaxation (4 atoms, 2,048 k-points, 3 steps): 2.2 min on 16 vCPUs (AMD EPYC).", "VASP, MS2 single point with band energies (4 atoms, 686 k-points, bands at 360 k-points): 7.2 min on 4 vCPUs (AMD EPYC).", "Together these used 92 vCPU-minutes."]}}